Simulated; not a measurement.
{"formula": "YMn6Ga2Sn4", "space_group": "P6/mmm", "property": "Bader charges", "method": {"name": "r²SCAN, with Bader's analysis of the density", "program": "our DFT code", "known_error": "In our tests on over 100 crystals, our DFT code's and VASP's mean charges of an element differed by 0.01 e in the median, and by about 0.3 e at most, in perchlorates, where our DFT code's match a calculation with all the electrons."}, "notes": ["Sites are numbered by element in the order of the structure's list, and are given only where an element's atoms differ by 0.05 e or more.", "A Bader charge is not an oxidation state: in a salt it's usually smaller, and in an alloy it also counts how the atoms share the space.", "Our own script averages the atoms' charges, and gives any maximum of the density on a bond between two like atoms of a non-metal or metalloid to those atoms.", "Electrons between the atoms, as in an electride, count as an atom's unless the density has a maximum there.", "The values leave out spin–orbit coupling.", "The remaining notes are on the crystal's structure and ground state.", "r²SCAN puts grey tin, the reference for Sn, about 0.1 eV per atom too far below white tin, the metal (against the real difference in Mehl et al., arXiv:2010.07168). So a metal's formation energy can be about 0.1 eV too high for each Sn atom, as our fit to measured intermetallics also finds, with a wide scatter. That changes its energy above the hull only where elemental Sn is a competing phase.", "r²SCAN can give a metal moments that are too large, or that the real one lacks, and can choose the wrong order.", "r²SCAN's large moments on Mn made several metals' volumes over 5% too large in our tests."], "caution": "The crystal's structure or ground state is in some doubt; see the notes after the results.", "values": {"mean_charges_e": {"Y": 1.61, "Mn": 0.27, "Ga": -0.78, "Sn": -0.42}, "charges_of_unlike_sites_e": {"Sn1": -0.3, "Sn2": -0.55}, "mean_basin_volumes_Å3": {"Y": 16.0, "Mn": 14.4, "Ga": 20.0, "Sn": 24.6}}, "structure": {"cell": {"a": 5.582, "c": 8.936}, "sites": [["Y", "1a", 0, 0, 0], ["Mn", "6i", 0.5, 0, 0.2311], ["Ga", "2c", "1/3", "2/3", 0], ["Sn", "2d", "1/3", "2/3", 0.5], ["Sn", "2e", 0, 0, 0.3358]], "relaxed_in": "r²SCAN", "starting_structure": "a guess, made by putting other elements into another crystal's structure, and relaxing or resizing it with learned potentials"}, "ground_state": {"method": "r²SCAN", "program": "our DFT code", "energy_above_hull_meV_per_atom": 16, "magnetic_order": "ferromagnetic", "kind_of_order_is_decided_in_this_method": false}, "notes_on_the_results": {"notes": ["The remaining notes are on the crystal's structure and ground state.", "The magnetic order is undecided, since the lowest states are too close to rank with confidence."]}, "run_times": {"this_property": ["Our DFT code, r²SCAN single point with Bader charges (13 atoms, 600 k-points, spin-polarised): 40 s on 16 vCPUs (AMD EPYC)."]}}